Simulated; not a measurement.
{"formula": "YbNiIr", "space_group": "Imma", "property": "relaxed structure and formation energy", "method": {"name": "r²SCAN", "program": "our DFT code", "known_error": "On alloys and other crystals with few anions or none in our tests, it missed measured formation enthalpies by 0.05 eV per atom and volumes by 1.5% on average. Its competing phases and elements may have used any of our builds. Put on one zero, their energies agreed within 0.13 meV per atom in nine of ten, but about one magnetic run in fifty ended in another state."}, "notes": ["A learned potential took the relaxation's first steps, and DFT finished it. No distortion of lower symmetry was looked for, except any that an order of spins or orbitals brings, so the crystal may be unstable against one.", "The values with spin–orbit coupling rest on a further run, with no atom moved and the spins started along c. All the others leave it out. In our tests on six compounds, our DFT code and VASP differed by 0.01 eV per atom on average in the coupling's effect on the formation energy.", "The hull is built from a list of measured and predicted phases of these elements, in the same method. Most of those were relaxed by a learned potential and then loosely by DFT, which in a few left the potential's cell as it was.", "In our tests the cohesive energies of 22 transition metals missed by 0.4 eV per atom on average, and a compound carries its elements' errors in proportion.", "The states at the Fermi level are averaged over about 0.1 eV.", "The formation energy is relative to fcc Yb, ferromagnetic fcc Ni and fcc Ir.", "Our list of phases has no other structure of this formula, so none was compared.", "r²SCAN binds trivalent Yb too weakly, by about 0.6 eV for each Yb atom beyond its usual error, and divalent YbCl₂ by 0.4, in our tests against measurement. It also puts Yb's filled 4f levels too high, which narrows the gap of a compound of divalent Yb or closes it."], "caution": "Some of these results are doubtful; see the notes after them.", "values": {"formation_energy_eV_per_atom": -0.586, "energy_above_hull_meV_per_atom": 0, "cohesive_energy_eV_per_atom": 5.19, "band_gap_eV": 0.0, "states_at_fermi_level_per_eV_per_atom": 1.81, "unenhanced_sommerfeld_coefficient_mJ_per_K2_per_mol_of_atoms": 4.27, "density_g_per_cm3": 14.61, "volume_Å3_per_atom": 16.06, "magnetic_order": "ferromagnetic", "kind_of_order_is_decided_in_this_method": false, "net_moment_μB_per_formula_unit": 0.41, "formation_energy_with_spin_orbit_eV_per_atom": -0.625, "band_gap_with_spin_orbit_eV": 0.0, "states_at_fermi_level_with_spin_orbit_per_eV_per_atom": 2.83, "dimensions_of_bonding": 3, "is_polar": false, "nearest_neighbours_Å": {"Ni–Ni": 2.51, "Ni–Ir": 2.57, "Yb–Ir": 2.98}, "neighbours": {"Yb": "6 Ir (4 at 2.98 and 2 at 3.03 Å), 6 Ni (2 at 2.99 and 4 at 3.06 Å) and 4 Yb (2 at 3.10 and 2 at 3.20 Å)", "Ni": "2 Ni at 2.51 Å, 4 Ir at 2.57 Å and 6 Yb (2 at 2.99 and 4 at 3.06 Å) [icosahedron]", "Ir": "4 Ni at 2.57 Å, 2 Ir at 2.64 Å and 6 Yb (4 at 2.98 and 2 at 3.03 Å) [icosahedron]"}, "lowest_mixture_of_other_formulas": [{"formula": "Yb2NiIr3", "space_group": "R-3m", "share_of_atoms": 0.5, "formation_energy_eV_per_atom": -0.674, "structure_is_by_analogy": true}, {"formula": "Yb2Ni3Ir", "space_group": "R-3m", "share_of_atoms": 0.5, "formation_energy_eV_per_atom": -0.464, "structure_is_by_analogy": true}], "energy_above_that_mixture_meV_per_atom": -17}, "structure": {"cell": {"a": 5.025, "b": 5.286, "c": 7.254}, "sites": [["Yb", "4e", 0, 0.25, 0.6244], ["Ni", "4c", 0.25, 0.25, 0.25], ["Ir", "4a", 0, 0, 0]], "relaxed_in": "r²SCAN", "before_relaxation": {"source": "a guess, made by putting other elements into another crystal's structure, and relaxing or resizing it with learned potentials", "space_group": "Imma", "cell": {"a": 5.009, "b": 5.269, "c": 7.267}, "sites": [["Yb", "4e", 0, 0.25, 0.6251], ["Ni", "4c", 0.25, 0.25, 0.25], ["Ir", "4a", 0, 0, 0]]}}, "notes_on_the_results": {"notes": ["The relaxed crystal is itself among the listed phases, one built by analogy with a form of CaNiIr.", "The magnetic order is undecided, since the lowest states are too close to rank with confidence. DFT often gives a metal weak moments that the real one lacks, so this one's may not be real.", "Spin–orbit coupling's change in the states at the Fermi level is so large that it may come from a sharp peak in the density of states, and is then unreliable.", "Spin–orbit coupling takes its largest spin moment from 0.34 to 0.19 μB."]}, "run_times": {"relaxation_and_ground_state": ["The learned potential PET-OMat, first guess at the structure, which DFT may not use (6 atoms): 7 s on 4 vCPUs (Intel Xeon).", "Our DFT code, r²SCAN single point, 7 runs: from 5 s (6 atoms, 7×7×7 k-mesh, light settings) to 23 s (12 atoms, 192 k-points, spin-polarised, light settings) on 4 vCPUs (AMD EPYC), summing to 81 s.", "Our DFT code, r²SCAN single point, 6 runs (spin-polarised): from 8 s to 31 s (both of those: 12 atoms, 192 k-points, light settings) on 16 vCPUs, summing to 98 s.", "Our DFT code, r²SCAN relaxation (6 atoms, 432 k-points, spin-polarised, 4 steps): 20 s on 16 vCPUs (Intel Xeon).", "Our DFT code, r²SCAN single point (12 atoms, 192 k-points, spin-polarised, light settings): 3.2 min on 16 vCPUs (AMD EPYC).", "Our DFT code, r²SCAN single point with band energies (6 atoms, 10×10×10 k-mesh, bands at 371 k-points, spin-polarised): 15 s on 16 vCPUs (AMD EPYC).", "Our DFT code, r²SCAN single point with density of states (6 atoms, 192 k-points, 1,536-point k-mesh for the density of states, spin-polarised): 25 s on 16 vCPUs (Intel Xeon).", "Our DFT code, r²SCAN+SOC single point with density of states (6 atoms, 192 k-points, 1,536-point k-mesh for the density of states): 31 s on 16 vCPUs (Intel Xeon).", "Together these used 1.8 vCPU-hours."]}}